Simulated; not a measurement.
{"formula": "Pd7Sn3", "space_group": "C2/m", "property": "orbital make-up of the electronic states", "method": {"name": "r²SCAN, with Löwdin's projections of the states", "program": "our DFT code", "known_error": "In our tests on 61 crystals, our DFT code and VASP agreed within 0.05 eV on a centre and 1 point on a share nine times in ten, but another choice of orbitals often changes a share by 10 to 60% of itself, and typically moves a centre by 0.1 eV, or by 0.3 for an early metal's d and 0.7 for a metal's p."}, "notes": ["Our DFT code projects the states on free atoms' orbitals, made orthogonal by Löwdin's method, and our own script averages over energy, so counts and shares are approximate.", "A shell's centre is the mean energy of the middle 80% of its filled states, over all its element's atoms, and its marks are the means around their 10% and 90% points. Its count includes its share of the bonds, so a formally empty shell has one too.", "Energies are from the Fermi level, and states are counted down to −12 eV, or −17 for Sn 5s and Sn 5p. A shell may have gaps between its marks, so its centre is a mean and needn't be a level. Weight in a distant band can pull a mark far out, and the centre too.", "Densities of states are of both spins, and are converged to about 5%, except beside narrow peaks and in dips. Those at the Fermi level are averaged over about 0.1 eV, so beside a steep edge they take in its tail.", "The rest of the states lies in shells that aren't named, such as most elements' outer s, or in no orbital, as between the atoms. Most metals' empty p shells aren't projected on, so their neighbours' counts and shares take in part of that weight.", "These states are calculated without spin–orbit coupling, which would split Sn 5p."], "values": {"filled_shells": {"Pd 4d": {"electrons_per_atom": 9.4, "centre_eV": -3.13, "lower_mark_eV": -5.0, "upper_mark_eV": -1.5}, "Sn 5s": {"electrons_per_atom": 1.4, "centre_eV": -8.17, "lower_mark_eV": -10.0, "upper_mark_eV": -1.9}, "Sn 5p": {"electrons_per_atom": 2.5, "centre_eV": -4.22, "lower_mark_eV": -6.4, "upper_mark_eV": -0.9}}, "states_at_the_fermi_level_per_eV_per_atom": 0.45, "mean_states_per_eV_per_atom_in_ranges_from_the_fermi_level": {"−1.5 to 0 eV": 0.58, "−0.3 to 0 eV": 0.38, "0 to 0.3 eV": 0.41, "0 to 1.5 eV": 0.36}, "shares_at_the_fermi_level_percent": {"Pd 4d": 52, "Sn 5p": 32, "Sn 5s": 5, "the rest": 11}, "states_at_the_fermi_level_per_eV_per_atom_of_its_element": {"Pd 4d": 0.33, "Sn 5s": 0.074, "Sn 5p": 0.47}}, "structure": {"cell": {"a": 14.358, "b": 4.17, "c": 5.686, "beta": 103.99}, "sites": [["Pd", "2a", 0, 0, 0], ["Pd", "4i", 0.2026, 0, 0.6326], ["Pd", "4i", 0.3831, 0, 0.1445], ["Pd", "4i", 0.4124, 0, 0.6631], ["Sn", "2c", 0, 0, 0.5], ["Sn", "4i", 0.1914, 0, 0.1534]], "relaxed_in": "r²SCAN", "starting_structure": "a calculated one from the Alexandria database"}, "ground_state": {"method": "r²SCAN", "program": "our DFT code", "energy_above_hull_meV_per_atom": 33, "magnetic_order": "none"}, "notes_on_the_results": {"notes": ["Within 1.5 eV of the Fermi level the density of states, per eV and atom and averaged over about 0.1 eV, is highest (1.07) at −1.40 eV. Within 1.5 eV of the Fermi level it is lowest (0.29) at the upper end of that range."]}, "run_times": {"this_property": ["Our DFT code, r²SCAN single point with density of states (10 atoms, 567 k-points, 3,468-point k-mesh for the density of states): 89 s on 16 vCPUs (AMD EPYC)."]}}